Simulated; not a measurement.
{"material": "amorphous SiO₂/largely crystalline HfO₂ with an oxide layer of Tl, at 3.6×10¹⁴ cations/cm²", "family": "thinner and thicker dipole layers between amorphous silica and largely crystalline hafnia", "design": {"dopant": "Tl", "codopant": null, "share": 50, "cations": 4}, "added_cations_1e14_per_cm2": {"Tl": 3.63}, "method": "Learned potentials made this structure. NEP89 quenched the two films, and PET-MAD relaxed them, and then, with every mass set to 25 u, melted the middle of the stack at 5000 K, held it at 3200 K for 4.5 ps, cooled it to 1400 K in 9 ps and then to 100 K, and relaxed it. r²SCAN at 500 eV (PAW, Γ point, dipole correction) then relaxed it for up to 12 steps, towards 0.12 eV/Å. Atoms tagged 0 stayed where the potentials put them, and those tagged 2 moved as one body. The undoped stacks' and crystalline oxides' values were calculated beforehand in the DFT code, with the same PAW files. A threshold shift is the vacuum step of a blank, which is the same stack with a layer of HfO₂, less this stack's. The blank's layer has as many cations as this one. What HSE06 adds to the blank is taken from a blank with eight. No cell was tested for whether bonds still join the silica to the hafnia.", "check_against_measurements": "At this dose the method failed its check. With La, Al and Y, mean shifts from the blank were 0.165 V off, where predicting no shift gives 0.166, though the three came out in the measured order. From the stack with no layer, which wasn't the check's zero, they were 0.05 V off. The measured values were interpolated or scaled from other doses, and the other elements and quantities are unchecked at this one. No measured shift was compared for Tl.", "limits": "There is no silicon channel, gate metal or fixed charge, and the layer was put at the interface by hand. The potentials have no explicit long-range electrostatics. PET-MAD's energies favour large dipoles more than r²SCAN's do, so it probably exaggerates differences between layers. The slab's free faces can set its gap. The melt's height is fixed by an assumed volume for each oxide, which the added thickness mostly repeats.", "note": "This is one small glass. Its step scatters from glass to glass by 0.6 to 1.2 V, depending on the layer, so only the mean of many is a prediction. A state's shares are as the DFT code divides it among the atoms, and another division would give other shares.", "zero_of_the_shifts": "The blank only adds HfO₂ to HfO₂, which should shift nothing, yet its vacuum step lies 0.21 ± 0.05 V from that of the stack with no layer, for an unknown cause. So the zero of these shifts is unsure by about that much, and those from the blank were mostly more negative than the measured ones.", "threshold_shift_of_all_cells_V": {"mean": -0.675, "standard_error": 0.078, "cells": 127, "mean_from_the_stack_with_no_layer": -0.463}, "r2SCAN": {"vacuum_step_hafnia_less_silica_eV": -0.988, "slab_gap_eV": 3.515, "highest_filled_state_shares": {"Si": 0.04, "O": 0.75, "Hf": 0.01, "Tl": 0.2}, "lowest_empty_state_shares": {"Si": 0.0, "O": 0.4, "Hf": 0.6, "Tl": 0.0}, "threshold_shift_V": -0.724, "largest_force_left_eV_per_angstrom": 0.183, "dopants": {"Tl": {"effective_coordination_number": 3.24, "oxygen_bond_angstrom": 2.642, "share_of_its_oxygens_on_Si": 0.8, "share_of_its_oxygens_on_Hf": 0.6}}, "Si_O_Si_bridges": 40, "oxygens_on_one_Si": 16, "O_O_bonds": 0}, "structure_from_the_learned_potentials": {"cell_angstrom": [10.5, 10.5, 28.0], "elements": "Si O Si O O O O Si Si Si O Si Si O O O O O Si O O O Si Si O O Si O O Si Si O Si O O O O O Si O O Si O O O O O Si Si O O O O Si Si O O O O O O Si Si O O O O Si O Si O O O Hf Hf O Hf Hf O Hf Hf O O O O O O O O O Hf Hf Hf O O O O O O O Hf Hf Hf Hf O O O O Hf O O O Hf O O Hf O O O O O Hf O O O O O Hf O O O O Hf O Hf Hf Hf Hf O O O O O Hf O Tl Tl Tl Tl O", "tags": "111110010000110110011101010101100001001110000101001011000001110010111011222111211211211111222111121211121212111112122212112122121112111112111221111111", "positions_angstrom": [[6.525, 6.946, 9.685], [9.298, 6.448, 16.714], [1.898, 4.618, 10.549], [5.347, 4.113, 13.165], [7.219, 0.572, 9.697], [4.228, 0.771, 6.018], [3.615, 0.023, 8.373], [10.013, 6.191, 10.103], [8.544, 1.323, 6.134], [1.654, 8.799, 6.638], [7.317, 7.693, 6.115], [6.32, 3.353, 6.17], [7.572, 4.536, 10.952], [6.908, 3.27, 10.211], [10.498, 6.438, 8.559], [7.884, 4.196, 12.51], [8.922, 4.998, 10.173], [3.289, 8.769, 6.469], [4.272, 9.977, 6.988], [7.218, 8.305, 10.225], [3.694, 1.618, 12.341], [3.04, 7.735, 14.52], [1.027, 1.058, 5.849], [5.679, 3.086, 9.166], [3.034, 5.487, 8.035], [4.392, 2.321, 9.856], [7.544, 6.204, 6.758], [9.543, 7.536, 10.903], [8.376, 9.32, 7.998], [7.921, 10.351, 13.759], [6.819, 4.258, 13.773], [3.107, 3.1, 7.144], [0.102, 6.146, 6.98], [7.594, 2.522, 5.585], [7.888, 10.376, 5.718], [9.302, 9.423, 17.33], [9.104, 5.886, 6.451], [1.35, 9.315, 8.18], [3.142, 1.965, 10.88], [9.529, 10.013, 10.061], [0.724, 5.6, 11.027], [2.081, 4.222, 7.679], [1.308, 1.248, 7.455], [0.946, 4.78, 6.672], [2.177, 1.953, 5.071], [2.303, 3.34, 11.471], [8.712, 1.345, 7.778], [8.624, 8.914, 10.885], [7.343, 9.203, 6.718], [6.665, 4.953, 6.178], [8.058, 9.153, 14.85], [1.139, 9.95, 5.591], [8.186, 9.533, 12.319], [4.101, 5.744, 9.203], [8.544, 0.18, 8.902], [5.803, 9.532, 7.11], [6.145, 2.661, 7.649], [0.892, 7.412, 6.33], [7.179, 6.339, 8.337], [4.052, 5.724, 15.992], [1.48, 3.872, 9.15], [1.903, 2.049, 16.009], [2.012, 0.276, 8.566], [4.918, 3.121, 5.333], [3.241, 5.526, 10.552], [10.025, 1.533, 5.489], [2.077, 0.993, 10.056], [2.808, 6.28, 15.128], [5.184, 4.607, 8.954], [3.613, 2.255, 5.844], [4.929, 7.144, 9.338], [1.617, 6.383, 16.366], [2.108, 9.446, 21.08], [9.114, 7.774, 22.21], [0.374, 5.338, 20.602], [0.478, 5.898, 18.648], [9.024, 2.457, 20.102], [9.131, 2.293, 15.492], [9.123, 4.348, 21.107], [4.14, 4.088, 17.247], [5.653, 7.119, 18.266], [7.364, 6.529, 22.338], [6.439, 0.522, 14.036], [7.39, 1.058, 19.833], [5.612, 1.382, 21.784], [4.438, 3.105, 15.386], [3.146, 0.998, 16.186], [7.204, 3.144, 14.972], [0.389, 1.39, 16.4], [4.19, 0.738, 19.721], [3.855, 0.047, 21.617], [7.356, 0.046, 21.629], [5.611, 7.783, 22.204], [4.052, 8.421, 18.398], [3.802, 3.426, 19.423], [2.054, 9.284, 17.273], [1.997, 3.486, 16.907], [3.866, 8.969, 22.92], [7.253, 8.574, 18.598], [9.114, 1.378, 21.8], [0.475, 10.334, 18.003], [3.448, 3.395, 13.584], [2.128, 7.406, 18.297], [3.874, 5.341, 20.6], [3.667, 5.877, 18.613], [2.113, 1.382, 21.782], [7.628, 6.085, 18.67], [2.103, 6.876, 20.403], [7.599, 5.286, 16.637], [6.525, 7.474, 16.486], [0.346, 3.356, 19.553], [5.447, 10.274, 16.714], [2.086, 2.465, 20.003], [5.624, 4.355, 21.097], [7.218, 5.59, 14.629], [0.353, 0.044, 21.627], [5.605, 6.875, 20.398], [3.864, 6.527, 22.341], [5.333, 2.342, 17.704], [0.36, 8.964, 22.929], [2.5, 5.134, 13.996], [7.35, 9.464, 16.71], [7.354, 8.967, 22.929], [1.926, 2.387, 14.448], [2.123, 4.352, 21.099], [0.364, 6.524, 22.347], [7.374, 3.499, 19.574], [7.379, 5.339, 20.6], [10.456, 0.794, 19.738], [6.638, 5.876, 10.904], [10.162, 4.03, 15.082], [5.613, 9.447, 21.068], [5.828, 1.594, 15.776], [0.456, 8.475, 18.963], [0.235, 4.81, 16.834], [9.118, 7.614, 18.478], [5.708, 2.376, 19.891], [2.11, 7.778, 22.209], [9.043, 1.024, 13.963], [5.854, 5.028, 17.584], [2.086, 1.119, 18.487], [9.117, 6.871, 20.402], [9.108, 9.442, 21.083], [3.725, 10.43, 17.856], [8.921, 3.809, 17.228], [9.768, 6.479, 13.825], [1.839, 9.753, 14.109], [5.476, 10.237, 10.975], [5.555, 7.674, 13.983], [7.731, 1.097, 16.482]]}, "structure_after_r2SCAN": {"cell_angstrom": [10.5, 10.5, 28.0], "elements": "Si O Si O O O O Si Si Si O Si Si O O O O O Si O O O Si Si O O Si O O Si Si O Si O O O O O Si O O Si O O O O O Si Si O O O O Si Si O O O O O O Si Si O O O O Si O Si O O O Hf Hf O Hf Hf O Hf Hf O O O O O O O O O Hf Hf Hf O O O O O O O Hf Hf Hf Hf O O O O Hf O O O Hf O O Hf O O O O O Hf O O O O O Hf O O O O Hf O Hf Hf Hf Hf O O O O O Hf O Tl Tl Tl Tl O", "tags": "111110010000110110011101010101100001001110000101001011000001110010111011222111211211211111222111121211121212111112122212112122121112111112111221111111", "positions_angstrom": [[6.541, 6.851, 9.712], [9.495, 5.721, 16.572], [1.934, 4.499, 10.584], [5.541, 3.737, 13.216], [7.219, 0.55, 9.704], [4.228, 0.771, 6.018], [3.615, 0.023, 8.373], [10.062, 6.061, 10.085], [8.544, 1.323, 6.134], [1.654, 8.799, 6.638], [7.317, 7.693, 6.115], [6.32, 3.353, 6.17], [7.644, 4.414, 10.937], [6.905, 3.201, 10.19], [10.498, 6.438, 8.559], [8.014, 3.954, 12.449], [8.965, 4.872, 10.105], [3.289, 8.769, 6.469], [4.272, 9.977, 6.988], [7.273, 8.214, 10.144], [3.826, 1.407, 12.196], [3.294, 7.235, 14.485], [1.027, 1.058, 5.849], [5.677, 3.063, 9.152], [3.034, 5.487, 8.035], [4.382, 2.277, 9.774], [7.544, 6.204, 6.758], [9.62, 7.421, 10.844], [8.376, 9.32, 7.998], [8.018, 9.915, 13.687], [7.038, 3.847, 13.774], [3.107, 3.1, 7.144], [0.102, 6.146, 6.98], [7.594, 2.522, 5.585], [7.888, 10.376, 5.718], [9.522, 8.694, 17.145], [9.104, 5.886, 6.451], [1.35, 9.315, 8.18], [3.18, 1.871, 10.811], [9.534, 9.965, 10.034], [0.744, 5.466, 11.037], [2.081, 4.222, 7.679], [1.308, 1.248, 7.455], [0.946, 4.78, 6.672], [2.177, 1.953, 5.071], [2.375, 3.198, 11.457], [8.712, 1.345, 7.778], [8.697, 8.762, 10.778], [7.343, 9.203, 6.718], [6.665, 4.953, 6.178], [8.154, 8.672, 14.736], [1.139, 9.95, 5.591], [8.225, 9.211, 12.238], [4.094, 5.703, 9.225], [8.544, 0.18, 8.902], [5.803, 9.532, 7.11], [6.145, 2.661, 7.649], [0.892, 7.412, 6.33], [7.179, 6.339, 8.337], [4.206, 5.092, 15.849], [1.514, 3.82, 9.15], [2.144, 1.376, 15.874], [2.012, 0.276, 8.566], [4.918, 3.121, 5.333], [3.258, 5.431, 10.576], [10.025, 1.533, 5.489], [2.051, 0.941, 10.055], [3.001, 5.77, 15.023], [5.193, 4.588, 8.958], [3.613, 2.255, 5.844], [4.939, 7.083, 9.422], [1.817, 5.813, 16.253], [2.337, 8.7, 20.912], [9.343, 7.028, 22.042], [0.604, 4.592, 20.434], [0.7, 5.166, 18.488], [9.262, 1.72, 19.928], [9.407, 1.65, 15.428], [9.353, 3.602, 20.94], [4.353, 3.468, 17.141], [5.876, 6.448, 18.067], [7.594, 5.784, 22.17], [6.546, 0.086, 13.929], [7.607, 0.319, 19.662], [5.841, 0.636, 21.617], [4.623, 2.503, 15.302], [3.382, 0.316, 16.004], [7.446, 2.68, 14.951], [0.639, 0.683, 16.213], [4.386, 0.038, 19.557], [4.084, -0.699, 21.449], [7.585, -0.7, 21.461], [5.841, 7.037, 22.036], [4.252, 7.725, 18.296], [4.032, 2.718, 19.281], [2.268, 8.578, 17.123], [2.219, 2.807, 16.794], [4.096, 8.223, 22.752], [7.511, 7.84, 18.483], [9.344, 0.632, 21.632], [0.687, 9.606, 17.82], [3.634, 2.989, 13.566], [2.355, 6.726, 18.172], [4.104, 4.595, 20.432], [3.876, 5.162, 18.453], [2.343, 0.636, 21.614], [7.871, 5.345, 18.485], [2.332, 6.13, 20.236], [7.935, 4.377, 16.596], [6.472, 7.145, 16.323], [0.592, 2.597, 19.452], [5.658, 9.744, 16.658], [2.334, 1.724, 19.856], [5.854, 3.609, 20.929], [7.457, 5.113, 14.71], [0.583, -0.702, 21.46], [5.834, 6.129, 20.23], [4.093, 5.782, 22.173], [5.601, 1.784, 17.598], [0.589, 8.218, 22.761], [2.587, 4.681, 13.88], [7.524, 8.879, 16.67], [7.583, 8.221, 22.761], [2.15, 1.843, 14.344], [2.353, 3.606, 20.931], [0.594, 5.778, 22.179], [7.604, 2.772, 19.397], [7.609, 4.593, 20.432], [10.679, 0.038, 19.565], [6.731, 5.779, 10.927], [10.301, 3.406, 14.985], [5.843, 8.701, 20.9], [6.02, 1.036, 15.704], [0.671, 7.765, 18.815], [0.548, 4.176, 16.632], [9.349, 6.89, 18.324], [5.939, 1.663, 19.752], [2.34, 7.032, 22.041], [9.198, 0.515, 13.844], [6.079, 4.426, 17.343], [2.291, 0.423, 18.289], [9.346, 6.125, 20.234], [9.337, 8.696, 20.915], [3.909, 9.716, 17.699], [9.302, 2.996, 17.222], [9.604, 6.539, 13.987], [2.47, 9.326, 13.615], [5.528, 10.076, 10.946], [5.749, 7.111, 13.854], [7.939, 0.509, 16.372]]}, "run_times": ["melt and quench of 2 cells with the learned potential PET-MAD, 64 runs (150 atoms): 1,851 to 4,333 s each on 4 vCPUs (AMD EPYC, Intel Xeon).", "r²SCAN relaxation, 127 runs (150 atoms): 107 to 1,980 s each on 16 vCPUs (AMD EPYC, Intel Xeon).", "HSE06 single point, 4 runs (150 atoms): 478 to 861 s each on 16 vCPUs (AMD EPYC, Intel Xeon)."]}